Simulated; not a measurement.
{"formula": "KAsP2S6", "space_group": "P2_1", "property": "relaxed structure and formation energy", "method": {"name": "r²SCAN+rVV10", "program": "dft"}, "notes": ["A learned potential took the relaxation's first steps, and DFT finished it. No distortion of lower symmetry was looked for, except any that an order of spins or orbitals brings, so the crystal may be unstable against one.", "The hull is built from a list of measured and predicted phases of these elements, in the same method. Most of those were relaxed by a learned potential and then loosely by DFT, which in a few left the potential's cell as it was.", "A label such as P1 counts that element's sites, in the structure's order.", "Our list of phases has no other structure of this formula, so none was compared.", "The gap in r²SCAN+rVV10 is typically 20 to 30% too narrow, by our tests."], "values": {"formation_energy_eV_per_atom": -0.515, "energy_above_hull_meV_per_atom": 0, "cohesive_energy_eV_per_atom": 3.47, "band_gap_eV": 2.49, "gap_is_direct": true, "least_direct_gap_eV": 2.49, "density_g_per_cm3": 2.52, "volume_Å3_per_atom": 24.27, "magnetic_order": "none", "dimensions_of_bonding": 3, "is_polar": true, "nearest_neighbours_Å": {"P–S": 1.96, "As–S": 2.32, "K–S": 3.17}, "neighbours": {"K": "9 S at 3.17 to 3.69 Å", "As": "3 S (1 at 2.32, 1 at 2.34 and 1 at 2.38 Å) [AsS₃ trigonal pyramid]", "P1": "3 S (1 at 1.98, 1 at 2.08 and 1 at 2.09 Å) and 1 P at 2.24 Å", "P2": "3 S (1 at 1.96, 1 at 1.99 and 1 at 2.09 Å) and 1 P at 2.24 Å", "S1 and S2": "1 P at 1.98 to 1.99 Å and 2 K at 3.20 to 3.41 Å", "S3": "1 P at 2.09 Å and 1 As at 2.34 Å (P–S–As 102°)", "S4": "1 P at 1.96 Å and 3 K (1 at 3.17, 1 at 3.37 and 1 at 3.45 Å)", "S5 and S6": "1 P at 2.08 to 2.09 Å, 1 As at 2.32 to 2.38 Å (P–S–As 88 to 105°) and 1 K at 3.45 to 3.69 Å"}, "shortest_distances_of_other_pairs_Å": {"K–P": 3.62}, "lowest_mixture_of_other_formulas": [{"formula": "K3AsP3S9", "space_group": "P2_1/c", "share_of_atoms": 0.457, "formation_energy_eV_per_atom": -0.755, "structure_is_by_analogy": true}, {"formula": "As2P2S7", "space_group": "P2_1/c", "share_of_atoms": 0.393, "formation_energy_eV_per_atom": -0.235, "structure_is_from": "the Materials Project"}, {"formula": "P4S7", "space_group": "P2_1/c", "share_of_atoms": 0.079, "formation_energy_eV_per_atom": -0.223, "structure_is_from": "the Materials Project"}, {"formula": "K2P2S6", "space_group": "Immm", "share_of_atoms": 0.071, "formation_energy_eV_per_atom": -0.796, "structure_is_from": "the Materials Project"}], "energy_above_that_mixture_meV_per_atom": -4}, "structure": {"cell": {"a": 6.462, "b": 7.776, "c": 9.672, "beta": 92.86}, "sites": [["K", "2a", 0.1819, 0, 0.0127], ["As", "2a", 0.3536, 0.3284, 0.4839], ["P", "2a", 0.1849, 0.705, 0.3288], ["P", "2a", 0.2993, 0.494, 0.1953], ["S", "2a", 0.0816, 0.2898, 0.7536], ["S", "2a", 0.0945, 0.3068, 0.2226], ["S", "2a", 0.1702, 0.5827, 0.521], ["S", "2a", 0.3418, 0.5872, 0.0101], ["S", "2a", 0.396, 0.9067, 0.3382], ["S", "2a", 0.4344, 0.9336, 0.6834]], "relaxed_in": "r²SCAN+rVV10", "before_relaxation": {"source": "a guess, made by putting other elements into another crystal's structure, and relaxing or resizing it with learned potentials", "space_group": "P2_1", "cell": {"a": 6.66, "b": 7.876, "c": 9.85, "beta": 94.21}, "sites": [["K", "2a", 0.182, 0, 0.0128], ["As", "2a", 0.3598, 0.3301, 0.4795], ["P", "2a", 0.191, 0.7042, 0.327], ["P", "2a", 0.3019, 0.4953, 0.1956], ["S", "2a", 0.0701, 0.2875, 0.7523], ["S", "2a", 0.1021, 0.3104, 0.2165], ["S", "2a", 0.1835, 0.5815, 0.5155], ["S", "2a", 0.3458, 0.5879, 0.0153], ["S", "2a", 0.3986, 0.9023, 0.3396], ["S", "2a", 0.4375, 0.934, 0.6826]]}}, "notes_on_the_results": {"notes": ["Through its 3 S, As shares corners with 3 P. Through its 3 S, P1 shares corners with 2 As. Through its 3 S, P2 shares a corner with 1 As. That count leaves out K.", "The formation energy is relative to bcc K, grey As, black P (measured enthalpies usually start from red P or else from white P, which lies higher) and orthorhombic S₈.", "No moments survive from a start with parallel spins.", "The band gap is direct, at the zone-boundary point k = (0.5, 0, 0). Here k is in the reciprocal axes of the conventional cell."], "on_the_method": {"known_error": "On compounds with a large volume per atom in our tests, it missed measured formation enthalpies by 0.06 eV per atom and volumes by 1.7% on average. Its competing phases and elements may have used any of our builds. Put on one zero, their energies agreed within 0.13 meV per atom in nine of ten, but about one magnetic run in fifty ended in another state."}}, "run_times": {"relaxation_and_ground_state": ["The learned potential PET-MAD, first guess at the structure, which DFT may not use (20 atoms): 17 s on 4 vCPUs (AMD EPYC).", "r²SCAN+rVV10 single point, 2 runs (20 atoms): 11 s (24 k-points, spin-polarised) and 12 s (80 k-points) on 16 vCPUs (Intel Xeon).", "r²SCAN+rVV10 relaxation (20 atoms, 24 k-points, 10 steps): 13 s on 16 vCPUs (AMD EPYC).", "r²SCAN+rVV10 single point with band energies, 2 runs (20 atoms, 24 k-points): 9 s (bands at 17 k-points) and 21 s (bands at 73 k-points) on 16 vCPUs.", "Together these used 19 vCPU-minutes."]}}